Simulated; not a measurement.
{"formula": "WS2", "space_group": "P6_3/mmc", "property": "point defect", "of": {"defect": "interstitial W"}, "method": {"name": "r²SCAN+rVV10 supercell at one k-point, searched from several starting structures in PBEsol, corrected for its size, and set against HSE06's band edges, with the energies of the states that are stable or nearly so from a larger supercell of 114 atoms", "program": "VASP 6.6.1, with our DFT code for the band edges and the permittivity, and pydefect 0.10.1 for the correction", "known_error": "This sort of defect wasn't checked systematically, but donors' levels deeper than 0.1 eV were 0.4 eV from measured ones on average, and anion vacancies' 0.6 eV; formation energies were 0.5 eV off for Schottky and Frenkel pairs, nearly all in halides, and a like calculation of neutral oxygen vacancies was 0.8 eV off; those tests had no larger supercell."}, "notes": ["Charges from +5 to −4 were calculated, in a supercell of 54 atoms whose images lie 9.5 Å apart. There, at one mean-value k-point, away from Γ, VASP relaxed 32 defect structures with PBEsol, and then, with r²SCAN+rVV10, the best at each charge that the defect held. A relaxation stops, often at its first step in the second functional, once it is predicted to gain under 4 meV more in the first or 8 meV in the second, and that gain is counted. One that runs out of steps may have up to 50 meV left. The size correction (after Kumagai and Oba) uses a static permittivity of 5.4 to 13.3 by axis.", "The remaining notes are on the crystal's structure and ground state.", "The gap in r²SCAN+rVV10 is typically 20 to 30% too narrow, by our tests."], "caution": "Some of these results are doubtful; see the notes after them.", "structure": {"cell": {"a": 3.17, "c": 12.492}, "sites": [["W", "2c", "1/3", "2/3", 0.25], ["S", "4f", "1/3", "2/3", 0.6249]], "relaxed_in": "r²SCAN+rVV10", "starting_structure": "a measured one from the Crystallography Open Database"}, "values": {"host_band_gap_eV": 1.58, "stable_charges": [3, 2, 1, 0, -1, -2], "transition_levels": [{"charges": "+3/+2", "above_valence_band_eV": 0.19, "below_conduction_band_eV": 1.39}, {"charges": "+2/+1", "above_valence_band_eV": 0.65, "below_conduction_band_eV": 0.93}, {"charges": "+1/0", "above_valence_band_eV": 0.97, "below_conduction_band_eV": 0.6}, {"charges": "0/-1", "above_valence_band_eV": 1.1, "below_conduction_band_eV": 0.47}, {"charges": "-1/-2", "above_valence_band_eV": 1.49, "below_conduction_band_eV": 0.09}], "formation_energy_with_fermi_level_at_valence_band_top_eV": {"+4": 5.16, "+3": 4.33, "+2": 4.52, "+1": 5.17, "0": 6.14, "-1": 7.25, "-2": 8.73, "-3": 10.47, "-4": 12.47}, "formation_energy_with_fermi_level_in_mid_gap_eV": 5.96, "growth_for_these_energies": {"favours_the_defect": "most", "chemical_potentials_from_elements_at_0_K_eV": {"W": 0.0}, "in_equilibrium_with": ["elemental W"]}, "opposite_growth": {"chemical_potentials_from_elements_at_0_K_eV": {"W": -2.75}, "in_equilibrium_with": ["elemental S"], "adds_to_formation_energy_eV": 2.75}, "unpaired_electrons": {"+3": 3, "+2": 2, "+1": 1, "0": 0, "-1": 1, "-2": 0}, "capture_of_a_carrier": {"charge_before": 2, "captures": "electron", "zero_phonon_line_eV": 0.93, "relaxation_energy_eV": 0.07, "mean_phonon_energy_meV": null, "huang_rhys_factor": null, "classical_barrier_to_nonradiative_capture_eV": null, "emission_peak_if_radiative_eV": 0.85, "emission_width_at_300_K_eV": 0.14}}, "ground_state": {"method": "r²SCAN+rVV10", "program": "our DFT code", "energy_above_hull_meV_per_atom": 0, "magnetic_order": "none"}, "notes_on_the_results": {"notes": ["Aligned by the mean electrostatic potential, HSE06's valence-band top lies 0.23 eV below r²SCAN+rVV10's, and its conduction-band bottom 0.20 eV above r²SCAN+rVV10's, whose gap is 1.15 eV with the supercell's settings. These values leave out spin–orbit coupling, which narrows the ground state's gap by 0.05 eV. Unless it is said below, a deep level stays put while those edges move, so its depth changes by that edge's shift.", "With r²SCAN+rVV10, VASP also relaxed the states that are stable or nearly so in a larger supercell, of 114 atoms whose images lie 13.8 Å apart, and corrected them likewise. That changed their energies by +0.53 eV at +3, +0.18 eV at +2, −0.06 eV at +1, −0.04 eV at 0, +0.03 eV at −1, +0.10 eV at −2, +0.35 eV at −3 and +0.67 eV at −4. The results include those changes, while the structures, the relaxation that follows a capture and any other state's energy are the first cell's. Counting from the valence-band top, the first cell alone gave (+3/+2) at 0.53 eV; (+2/+1) at 0.90 eV; (+1/0) at 0.95 eV; (0/−1) at 1.03 eV; (−1/−2) at 1.41 eV; (−2/−3) at 1.50 eV. A still larger cell might move (+3/+2) and (+2/+1) by up to as much again, either way.", "At a charge of +3, with three unpaired electrons and 81% of the atoms' spin on one W, it has 6 S at 2.45 Å. At a charge of +2, with two unpaired electrons and 80% of the atoms' spin on one W, it has 6 S at 2.43 to 2.46 Å. At a charge of +1, with one unpaired electron and 69% of the atoms' spin on one W, it has 6 S at 2.43 Å. At a charge of 0, it has 4 S at 2.22 to 2.28 Å. At a charge of −1, with one unpaired electron and 46% of the atoms' spin on one W, it has 4 S at 2.23 Å.", "At a charge of +2 the defect can capture an electron from the conduction-band bottom, which frees 0.93 eV. The atoms then move, by 1.8 amu^½ Å in mass-weighted distance, and give 0.07 eV to phonons, so the emission peaks at 0.85 eV. They relax too little within the cell for the phonons' energy to be told from noise, but by a classical estimate the band is 0.14 eV wide at half its height at 300 K. As it came, that energy is 28 meV, for a Huang–Rhys factor of 2.6, which is only for information. The two states' parabolas cross 2.5 eV up, which is the classical barrier to capture without light. Any error in HSE06's gap passes into these energies. With so little relaxation the barrier can't be told from noise either. In our tests in GaN, this method's emission peaks were 0.15 to 0.9 eV too low.", "Where W has a partly filled d or f shell, its levels are less sure, since r²SCAN misplaces such a shell. That near the valence-band top, and at so high a charge, (+3/+2) may not lie in the gap at all, given the error of the correction for the cell's size. That near the conduction-band bottom, and at so high a charge, (−1/−2) may not lie in the gap at all, given the error of the correction for the cell's size.", "At a charge of +4, −3 and −4, where it isn't stable, the last carriers may be the band's own, which only so small a cell holds near the defect. The size correction reaches 1.8 eV in the first supercell, so the energy at a charge of +4 is less sure. The level (+3/+2) lies inside r²SCAN's own valence band, and would leave the gap if it moved with that edge to HSE06's. The level (−1/−2) lies inside r²SCAN's own conduction band, and would leave the gap if it moved with that edge to HSE06's. The charge 0 is stable by only 0.07 eV, which is within this method's error, so it may not be stable at all. Its structure at a charge of −2 isn't described here, and may differ by bonds that are broken or made. Each charge's spin was chosen in PBEsol, at a k-point that splits degenerate levels, so a higher one may be the true one. Only the nearest neighbours are listed, so longer bonds may be left out."]}, "run_times": {"this_property": ["Our DFT code, r²SCAN single point, 2 runs (6 atoms): 5 s (98 k-points) and 5 s (432 k-points) on 4 vCPUs (AMD EPYC).", "Our DFT code, r²SCAN single point with band energies, 4 runs (6 atoms): from 4 s (98 k-points, bands at 7 k-points) to 5 s (98 k-points, bands at 21 k-points) on 4 vCPUs (AMD EPYC), summing to 18 s.", "Our DFT code, HSE06 single point with band energies (6 atoms, 243 k-points, bands at 4 k-points): 33 s on 16 vCPUs (AMD EPYC).", "Our DFT code, r²SCAN DFPT Γ-point phonons, permittivity and Born charges with their ground state (6 atoms, 243 k-points, 243-point k-mesh for the density and further k-points of its own for the field's response): 18 s on 16 vCPUs (AMD EPYC).", "pydefect, finite-size charge corrections, 45 runs: 2 to 4 s each on 4 vCPUs, summing to 1.9 min.", "Its runs, timed or not, include those on the perfect crystal, and any on an element, but not those behind its hull of competing phases."]}}